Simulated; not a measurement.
{"formula": "KAsOF4", "space_group": "P2_1/c", "property": "Seebeck coefficient against doping and temperature", "of": {"carriers": "electrons"}, "method": {"name": "Boltzmann equation at a constant relaxation time, on HSE06's bands with spin–orbit coupling, as our own script fitted them to its levels and r²SCAN's", "program": "The DFT code and BoltzTraP2 26.3.1", "known_error": "In our only tests with gaps over 1 eV in r²SCAN, on three oxides and TiCoSb, whose gaps reach 2.2 eV, it fell short of all 14 measured coefficients, typically by a third. Our checks add no k-points between the lines that a note describes, so a value can occasionally be off by several times what they show, above all where many bands cross near an edge, as in a supercell."}, "notes": ["Each mass is that of one parabolic band with as many electrons and the same conductivity or Seebeck coefficient.", "The values without an axis are for grains of all orientations side by side. In so low a symmetry the axes are the conductivity's principal ones, which are found anew at each doping and temperature.", "While one sign of carrier conducts, the coefficient depends on how the relaxation time changes with energy, and not on its length. The second set of values has scattering in proportion to the density of states, which in doped crystals missed measurements by more, nearly always falling short, and sometimes had the wrong sign.", "The highest power factor is sought among the dopings of 10¹⁷ to 10²¹ per cm³ that give the coefficient the carriers' own sign, and leave the Fermi level within 0.5 eV of the gap.", "Doping only moves the Fermi level in the static crystal's bands, which is crude at 10²¹ per cm³. Phonon drag and polarons are left out, and whether the crystal can be so doped or so heated isn't calculated.", "The remaining notes are on the crystal's structure and ground state.", "The gap of a halide in r²SCAN is typically 25 to 35% too narrow, by our tests."], "structure": {"cell": {"a": 5.148, "b": 5.732, "c": 14.287, "beta": 109.79}, "sites": [["K", "4e", 0.1566, 0.1315, 0.1504], ["As", "4e", 0.4808, 0.1207, 0.418], ["O", "4e", 0.3111, 0.1112, 0.5088], ["F", "4e", 0.2455, 0.5789, 0.8367], ["F", "4e", 0.2845, 0.6585, 0.52], ["F", "4e", 0.2681, 0.157, 0.8481], ["F", "4e", 0.3426, 0.6116, 0.1684]], "relaxed_in": "r²SCAN", "starting_structure": "a measured one from the Crystallography Open Database"}, "values": {"net_doping_per_cm3": [1e+18, 1e+19, 1e+20, 1e+21], "seebeck_coefficient_microvolt_per_K": {"300 K": [-460, -266, -101, -24], "600 K": [-551, -354, -169, -46], "900 K": [-603, -406, -214, -66]}, "seebeck_coefficient_with_scattering_by_density_of_states_microvolt_per_K": {"300 K": [-412, -220, -68, -4], "600 K": [-500, -304, -124, -9], "900 K": [-549, -352, -163, -17]}, "seebeck_coefficient_by_axis_microvolt_per_K": {"best conducting": {"300 K": [-460, -266, -102, -24], "600 K": [-550, -354, -168, -45], "900 K": [-601, -404, -212, -63]}, "second": {"300 K": [-460, -266, -101, -25], "600 K": [-552, -355, -170, -49], "900 K": [-606, -408, -217, -70]}, "third": {"300 K": [-459, -265, -100, -23], "600 K": [-550, -353, -168, -45], "900 K": [-603, -405, -214, -64]}}, "conductivity_over_relaxation_time_1e18_per_ohm_m_s": {"300 K": [0.036, 0.35, 3.4, 24], "600 K": [0.034, 0.34, 3.2, 24], "900 K": [0.031, 0.31, 3.0, 23]}, "conductivity_over_relaxation_time_by_axis_1e18_per_ohm_m_s": {"best conducting": {"300 K": [0.04, 0.4, 3.8, 26], "600 K": [0.038, 0.38, 3.7, 26], "900 K": [0.035, 0.35, 3.4, 24]}, "second": {"300 K": [0.036, 0.36, 3.4, 26], "600 K": [0.034, 0.34, 3.3, 25], "900 K": [0.032, 0.32, 3.1, 24]}, "third": {"300 K": [0.031, 0.31, 2.9, 21], "600 K": [0.029, 0.29, 2.8, 21], "900 K": [0.027, 0.27, 2.6, 19]}}, "fermi_level_above_the_conduction_band_bottom_eV": {"300 K": [-0.07, -0.01, 0.09, 0.4], "600 K": [-0.2, -0.08, 0.07, 0.39], "900 K": [-0.35, -0.17, 0.03, 0.37]}, "conductivity_mass_in_electron_masses": {"300 K": [0.79, 0.8, 0.83, 1.2], "600 K": [0.84, 0.84, 0.87, 1.2], "900 K": [0.9, 0.9, 0.93, 1.2]}, "seebeck_mass_in_electron_masses": {"300 K": [0.77, 0.77, 0.79, 0.79], "600 K": [0.78, 0.78, 0.78, 0.78], "900 K": [0.78, 0.78, 0.78, 0.75]}, "highest_power_factor_over_relaxation_time_1e10_W_per_m_K2_s": {"300 K": 3.6, "600 K": 9.4, "900 K": 15}, "doping_at_that_power_factor_per_cm3": {"300 K": 6e+19, "600 K": 1e+20, "900 K": 2e+20}, "seebeck_coefficient_at_that_power_factor_microvolt_per_K": {"300 K": -134, "600 K": -144, "900 K": -154}, "gap_of_these_bands_eV": 6.4}, "ground_state": {"method": "r²SCAN", "program": "dft", "energy_above_hull_meV_per_atom": 0, "magnetic_order": "none"}, "notes_on_the_results": {"notes": ["The bands are r²SCAN's, corrected by a fit to HSE06's own levels at 36 k-points. Near the edges the fit misses a point that is left out of it by about 7 meV, on average.", "The bands have a gap of 6.40 eV, against a gap of 5.01 eV in r²SCAN with spin–orbit coupling.", "The sums count the calculated bands' states within 1.2 eV of the band edges, with BoltzTraP2's limit on the Fermi function's argument (fd._FD_XMAX) set to 60. For the second set, our script finds the mean squared velocity at each energy in bins of 0.005 meV, on up to eight randomly shifted k-meshes.", "BoltzTraP2 interpolated the bands from 522 k-points that symmetry leaves distinct, and misses further points near the edges by about 1 meV. The crystal's lattice planes lie up to 13.4 Å apart, so each k-point near a band edge was put on a line of 16 across the zone, at right angles to those planes. As a check, the sums were repeated with lines of half as many, and with a Fourier series that is smoother from one line to the next, each time with other random shifts. That changes the given tables of Seebeck coefficients and conductivities by 5% or less, with a coefficient's size taken as at least 86 μV/K and at most 500."]}, "run_times": {"this_property": ["r²SCAN+SOC single point with band energies, 5 runs (28 atoms, 24 k-points): from 18 s (bands at 17 k-points) to 88 s (bands at 40 k-points) on 16 vCPUs, summing to 3.3 min.", "Gaussian-process model of a hybrid's correction to the bands, 3 runs: 1 s each on 4 vCPUs (Intel Xeon), summing to 3 s.", "HSE06+SOC single point with band energies, 5 runs (28 atoms, 12 k-points, bands at 6 k-points, light settings): 84 s to 2.0 min each on 32 vCPUs (Intel Xeon), summing to 8.2 min.", "r²SCAN+SOC single point with band energies, 7 runs (28 atoms, 24 k-points): from 64 s (bands at 62 k-points) to 8.8 min (bands at 63 k-points) on 16 vCPUs (Intel Xeon), summing to 22 min.", "BoltzTraP2, band interpolation and Boltzmann transport, 3 runs (28 atoms, 8 bands): from 30 s (266 irreducible k-points) to 45 s (522 irreducible k-points) on 4 vCPUs (Intel Xeon), summing to 1.9 min.", "Together these used 11 vCPU-hours."]}}